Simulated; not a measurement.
{"formula": "Ni13Ir3", "space_group": "Amm2", "property": "magnetic ground state among collinear orders", "method": {"name": "r²SCAN", "program": "dft", "known_error": "On metals of V to Ni other than oxides and halides in our tests, it told rightly whether a magnet has a net moment or is an antiferromagnet in 82 of 96, made strong magnets' net moments 14% too large on average, and gave moments to 13 of 22 that have no magnetic order. Its competing phases and elements may have used any of our builds. Put on one zero, their energies agreed within 0.13 meV per atom in nine of ten, but about one magnetic run in fifty ended in another state."}, "notes": ["The moments are spins alone, and a site's is that within a sphere whose radius is about 0.4 of its atom's shortest bond.", "A label such as Ni1 counts that element's sites, in the structure's order.", "The values with spin–orbit coupling rest on a further run, with no atom moved and the spins started along c. All the others leave it out.", "Moments that are too large can reverse the polarisation's sign, as they do in iron.", "In our tests r²SCAN made most magnetic metals' net moments too large, a few by over half. A weak moment can be several times too large, and even a large one may not be real.", "The magnetic orders were compared without spin–orbit coupling, which is strong on Ir, and can change which is lowest."], "caution": "Some of these results are doubtful; see the notes after them.", "structure": {"cell": {"a": 7.144, "b": 7.141, "c": 7.142}, "sites": [["Ni", "2a", 0, 0, 0], ["Ni", "2a", 0, 0, 0.4886], ["Ni", "2b", 0.5, 0, 0.4917], ["Ni", "4c", 0.2473, 0, 0.2485], ["Ni", "4d", 0, 0.2452, 0.2451], ["Ni", "4e", 0.5, 0.246, 0.2456], ["Ni", "8f", 0.2463, 0.2487, 0.495], ["Ir", "2b", 0.5, 0, 0.9997], ["Ir", "4c", 0.2456, 0, 0.7422]], "relaxed_in": "r²SCAN", "starting_structure": "a calculated one from the Alexandria database"}, "values": {"magnetic_order": "ferromagnetic", "kind_of_order_is_decided_in_this_method": true, "net_moment_μB_per_formula_unit": 12.1, "magnetisation_T": 0.77, "site_moments_μB": {"Ni1": 0.95, "Ni2": 0.77, "Ni3": 0.95, "Ni4": 0.79, "Ni5": 0.88, "Ni6": 0.79, "Ni7": 0.81, "Ir1": 0.56, "Ir2": 0.74}, "spin_polarisation_at_fermi_level_percent": -56, "with_spin_orbit": {"sizes_of_spin_moments_μB": {"Ni": {"from": 0.72, "to": 0.92}, "Ir": {"from": 0.43, "to": 0.64}}, "net_spin_moment_μB_per_formula_unit": 11.2}, "without_it_on_the_same_k_points": {"sizes_of_spin_moments_μB": {"Ni": {"from": 0.73, "to": 0.93}, "Ir": {"from": 0.47, "to": 0.68}}, "net_spin_moment_μB_per_formula_unit": 11.47}, "list_of_orders": [{"order": "parallel spins", "energy_meV_per_magnetic_atom": 0}, {"order": "no moments", "energy_meV_per_magnetic_atom": 59}]}, "ground_state": {"method": "r²SCAN", "program": "dft", "energy_above_hull_meV_per_atom": 27}, "notes_on_the_results": {"notes": ["By their coarse meshes of k-points, the list's energies can be several meV off.", "The polarisation is averaged over about 0.1 eV, and is negative since it favours the minority spin.", "This is the lowest state found from 13 collinear starts. The list's distances and energies, per Ni or Ir atom, are from rougher runs with fewer k-points, on the structure relaxed from parallel spins. With the two compared states relaxed and with the full k-points, the best other state lies 53 meV per Ni or Ir atom higher."]}}